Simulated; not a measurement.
{"step": "CHC(O)O* → CHCO* + O*", "face": "Cu(111)", "about": "Part of a network of reactions for the thermal atomic layer deposition of Cu on itself. The slab was cut from the crystal at rev-vdW-DF2's lattice (a = 3.608 Å), and is 6.2 Å thick, with its lowest 50% of atoms held. In rev-vdW-DF2's tests of this slab with Cl, CO and an adatom, a finer k-mesh than the energies' moved an energy of adsorption by up to 0.02 eV (1.4%), a wider cell (where the site was the same) by 0.03 eV (2.2%), and more held layers by 0.04 eV (3.0%), where the percentages are of those energies' mean size.", "method": "Plane-wave PAW DFT in our DFT code. rev-vdW-DF2 made the structures and vibrations, from starts that learned potentials proposed, and r²SCAN+rVV10, optB88-vdW and RPBE are single points on those structures. optB88-vdW is close kin to rev-vdW-DF2, so their agreement shows little, and RPBE has no dispersion, so it binds large fragments too weakly. A star marks what is adsorbed. Each fragment is alone in its cell on a clean face, where a film that grows is crowded and rough. Energies are electronic, with no zero-point energy unless they say so. The slab is Cu64, with its lowest 32 atoms held, in a cell of 0.90 nm² by 22.5 Å, with a dipole correction. Its k-mesh is 2×2 shifted for structures and 4×4 shifted for energies, which are extrapolated from a Gaussian smearing of 0.2 eV. Each energy had a search for lower electronic states. rev-vdW-DF2's also tested for a magnet, and the other methods have spin only where it found one. Wavenumbers are with the slab held still, so by the reduced mass the stretch of a bond to one of its atoms is too low, by up to about half where that atom is much the lighter. Reactants and products are each at their lowest found, and apart, from runs that aren't among those timed here. Atoms count as bonded within 1.22 times the sum of their covalent radii plus 0.1 Å, and hollows of different stacking aren't told apart.", "search": "The learned potential PET-MAD began 18 scans and 40 guesses with the bonds half made, and refined the lowest, which it also tried at 24 other places. Another learned potential climbed from 32 copies of the lowest tops. DFT tried 2 of the lowest paths, and a lower one may exist. Moves between sites and conformers are taken to be faster than the step. One calculator jumped between all these structures, which is the likely cause of any warning on its trajectory's energy.", "known_errors": ["Against 15 barriers of small molecules on Ru, Rh, Ir and NiAl, derived from measurements (three are those of functionals that match molecular beams, one of them RPBE), the mean absolute error was 0.41 eV (46% of the mean size) in rev-vdW-DF2, 0.50 (55%) in r²SCAN+rVV10, 0.35 (39%) in optB88-vdW and 0.16 (18%) in RPBE. On average rev-vdW-DF2 put the 7 from the gas 0.56 eV (77%) too low, the 5 splittings on the surface 0.29 eV (31%) too low and the 3 recombinations 0.28 eV (22%) too high. In rev-vdW-DF2, 29 differences between them of over 0.2 eV (0.87 on average) were 58% off, and 86% had the right sign. So rev-vdW-DF2 missed our pass mark (0.2 eV and 25%, with differences under 50% off and 85% right in sign). RPBE met it. Trends between faces are barely tested. No measured case had a halogen, a precursor or a large ligand, or was on Mo or a silicide.", "A random 162 steps were searched again on PET-MAD alone, about three times as hard and from another seed. In rev-vdW-DF2 its top was over 0.1 eV lower (about 14% of a typical barrier) in 24, and that much higher in 11. Only 10 of the lower ones were converged saddles that lead to the products, and those were at most 0.5 eV lower.", "As a test of the program alone, VASP made r²SCAN+rVV10 single points on the same structures for 1099 steps of smaller fragments without spin. Its barriers differed from our DFT code's by a mean 0.004 eV (0.6% of their mean size), and by at most 0.03."], "outcome": "The top is a saddle that was converged on DFT's forces, with a negative curvature along its mode. DFT relaxations from its two sides gave the structures before and after it. Those could stop at 0.05 eV/Å, so either may be a shelf and no true minimum.", "top_above_the_reactants_eV": {"rev-vdW-DF2": 0.39, "r²SCAN+rVV10": 0.39, "optB88-vdW": 0.36, "RPBE": 0.43, "range": "0.07 eV, 18% of their mean size (0.03 eV without RPBE)"}, "reaction_energy_eV": {"rev-vdW-DF2": 0.02, "r²SCAN+rVV10": -0.01, "optB88-vdW": -0.04, "RPBE": -0.04, "range": "0.06 eV, of values near zero (0.06 eV without RPBE)", "signs": "too near zero to tell"}, "rates": {"about": "By transition-state theory, at kT/h over the highest in free energy of the top and the two sides, with no tunnelling, diffusion or count of equivalent paths. Where two fragments meet, a constant is per site, and is to be multiplied by both coverages. The adsorbate's atoms vibrate harmonically on a rigid slab, with imaginary modes and those under 50 cm⁻¹ raised to that, which understates the entropy of what is loosely bound.", "°C": [200, 300, 400], "forward": {"rev-vdW-DF2_zero_point_change_to_the_top_eV": -0.04, "rev-vdW-DF2_prefactor_over_the_top_at_300_°C_per_s": "6.0e+12", "log10_rate_constant_per_s": {"rev-vdW-DF2": [9.0, 9.7, 10.2], "r²SCAN+rVV10": [9.0, 9.7, 10.2], "optB88-vdW": [9.3, 10.0, 10.4], "RPBE": [8.5, 9.3, 9.9], "range": [0.8, 0.7, 0.5], "range_without_RPBE": [0.3, 0.3, 0.2]}}, "backward": {"rev-vdW-DF2_zero_point_change_to_the_top_eV": -0.02, "rev-vdW-DF2_prefactor_over_the_top_at_300_°C_per_s": "1.4e+12", "log10_rate_constant_per_s": {"rev-vdW-DF2": [8.4, 9.1, 9.6], "r²SCAN+rVV10": [8.0, 8.8, 9.3], "optB88-vdW": [8.1, 8.8, 9.3], "RPBE": [7.3, 8.2, 8.8], "range": [1.1, 0.9, 0.8], "range_without_RPBE": [0.4, 0.3, 0.3]}}}, "in_rev-vdW-DF2": {"apart": {"CHC(O)O*": "C to 3 Cu; O to 2 Cu", "CHCO*": "C to 2 Cu", "O*": "O to 3 Cu"}, "along_the_path": {"before": {"eV_against_the_top_on_the_structures_mesh": -0.45, "parting_C3–O5_Å": 1.39, "bonded": "C to 3 Cu; O to 2 Cu"}, "top": {"eV_against_the_top_on_the_structures_mesh": 0.0, "parting_C3–O5_Å": 2.0, "bonded": "C to 3 Cu; O to 3 Cu"}, "after": {"eV_against_the_top_on_the_structures_mesh": -0.4, "parting_C3–O5_Å": 3.14, "bonded": "C to 2 Cu; O to 3 Cu"}}, "at_the_top": {"bonds_to_the_slab_Å": {"C1–Cu(s)": [2.01, 2.13, 2.2], "O5–Cu(s)": [1.89, 1.92, 2.0]}, "own_bonds_Å": {"C1–H2": 1.11, "C1–C3": 1.38, "C3–O4": 1.17}, "bader_charge_e": -1.26, "bader_charges_e": {"C1": -0.35, "H2": 0.07, "C3": 1.05, "O4": -1.07, "O5": -0.96}, "work_function_eV": {"clean": 5.02, "with_it": 5.37}, "d_band_centre_of_the_bonded_atoms_when_clean_eV": -2.44, "largest_move_of_a_slab_atom_Å": 0.14, "wavenumbers_cm-1": "298i 46 146 209 241 305 357 418 540 569 648 1036 1104 1962 2894", "structure_Å": "C1 0.00 0.00 1.56; H2 -0.91 0.12 2.19; C3 1.07 0.03 2.44; O4 1.54 0.05 3.51; O5 2.63 0.04 1.19; Cu(s) 0.02 -1.38 0.10; Cu(s) -1.20 0.91 0.05; Cu(s) 1.27 0.99 0.07; Cu(s) 2.63 -1.45 0.02; Cu(s) 3.94 0.93 0.10"}}, "run_times": ["a search for a fragment's poses with the learned potential PET-MAD (69 atoms): 319 s on 16 vCPUs (AMD EPYC).", "a search for a step's saddles with the learned potential PET-MAD (69 atoms): 655 s on 16 vCPUs (Intel Xeon).", "rev-vdW-DF2 search for a saddle and its ends in our DFT code, with the learned potential PET-MAD choosing the steps (69 atoms): 571 s on 16 vCPUs (AMD EPYC).", "rev-vdW-DF2 relaxation of a slab in our DFT code (64 atoms): 33 s on 16 vCPUs (AMD EPYC).", "rev-vdW-DF2 single point on a slab in our DFT code, with a search for lower electronic states, 3 runs (64 to 69 atoms): 61 to 446 s each on 16 vCPUs (AMD EPYC, Intel Xeon).", "r²SCAN+rVV10 single point on a slab in our DFT code, with a search for lower electronic states, 2 runs (64 to 69 atoms): 156 to 187 s each on 16 vCPUs (AMD EPYC).", "optB88-vdW single point on a slab in our DFT code, with a search for lower electronic states, 2 runs (64 to 69 atoms): 51 to 115 s each on 16 vCPUs (AMD EPYC, Intel Xeon).", "RPBE single point on a slab in our DFT code, with a search for lower electronic states, 2 runs (64 to 69 atoms): 42 to 188 s each on 16 vCPUs (AMD EPYC, Intel Xeon).", "searches for saddles and their ends with a learned potential, and not DFT (69 atoms): 15 s on one shared H100.", "rev-vdW-DF2 force constants of an adsorbate by finite differences in our DFT code (69 atoms): 380 s on 16 vCPUs (AMD EPYC)."]}